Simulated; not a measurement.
{"formula": "Zr2Ru3Al", "space_group": "P4/mmm", "property": "plasma frequency and Fermi velocity", "method": {"name": "r²SCAN", "program": "The DFT code and BoltzTraP2 26.3.1", "known_error": "In our tests on 28 metals, its plasma frequencies missed the measured ones by 13% in the median and were mostly too high, most of all in the magnets Fe and FeSn, at 1.7 and 2.6 times the measured."}, "notes": ["BoltzTraP2 interpolated the bands from 216 irreducible k-points. The sums over the Fermi surface are at 300 K, without spin–orbit coupling. The plasma frequency is Drude's, unscreened. All electrons are taken to have one mean free path λ, which isn't calculated. Correlations that make electrons heavier are left out."], "structure": {"cell": {"a": 3.196, "c": 9.404}, "sites": [["Zr", "2g", 0, 0, 0.1777], ["Ru", "1c", 0.5, 0.5, 0], ["Ru", "2h", 0.5, 0.5, 0.3464], ["Al", "1b", 0, 0, 0.5]], "relaxed_in": "r²SCAN", "starting_structure": "a calculated one from the Alexandria database"}, "values": {"plasma_frequency_eV": 4.99, "rms_fermi_velocity_1e5_m_per_s": 7.27, "resistivity_times_mean_free_path_1e-16_ohm_m2": 14.9, "lowest_plasma_frequency_eV": 4.7, "highest_plasma_frequency_eV": 5.14, "resistivity_times_mean_free_path_along_best_axis_1e-16_ohm_m2": 14.4, "resistivity_times_mean_free_path_along_worst_axis_1e-16_ohm_m2": 16.0}, "ground_state": {"method": "r²SCAN", "program": "dft", "energy_above_hull_meV_per_atom": 26, "magnetic_order": "none"}, "notes_on_the_results": {"notes": ["The plasma frequency is 5.14 eV in the ab plane and 4.70 along c, with a root mean square of 4.99. On their own k-mesh, these sums have 0.29 states per eV and atom at the Fermi level.", "The resistivity times λ is 14.4 × 10⁻¹⁶ Ω m² in the ab plane and 16.0 along c, with a harmonic mean of 14.9."]}, "run_times": {"this_property": ["r²SCAN single point with band energies, 3 runs (6 atoms, 432 k-points): from 14 s (bands at 84 k-points) to 19 s (bands at 216 k-points) on 4 vCPUs (AMD EPYC), summing to 49 s.", "BoltzTraP2, band interpolation and Boltzmann transport, 2 runs (6 atoms, 6 bands): 10 s (216 irreducible k-points) and 11 s (84 irreducible k-points) on 4 vCPUs (AMD EPYC).", "Together these used 4.7 vCPU-minutes."]}}